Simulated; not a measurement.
{"formula": "Sr3LaCo2O8", "space_group": "Cm", "property": "electric field gradients and quadrupole couplings", "method": {"name": "r²SCAN+U (U = 2.3 eV on Co)", "program": "dft", "known_error": "In our tests on 74 crystals, none a known magnet or with a U, 83 quadrupole couplings lay typically 10% from the measured ones, but small ones can be far off, and in four salts with nearly degenerate d orbitals Fe's Mössbauer splittings were mostly 1.6 to 3 times too large."}, "notes": ["The gradients are for atoms at rest. Vzz is the tensor's principal value of largest size. A coupling is the size of eQVzz/h, for the isotope's tabulated quadrupole moment Q (Stone, IAEA, INDC(NDS)-0833, 2021). A site's number counts its element's sites in the structure's order.", "The gradients are those of the magnetic state, whose order, uneven filling of the orbitals or slight distortion can give a site a gradient or an asymmetry that the structure's symmetry forbids. Where it makes a site's atoms differ, the largest is given. An NQR line leaves out the hyperfine field of that order, which would split it.", "The remaining notes are on the crystal's structure and ground state.", "The crystal's structure is within 0.1 Å of space group Amm2.", "In our tests on oxides, the gap in r²SCAN with a U missed measured ones by 0.5 eV on average, and was about as often too wide as too narrow.", "r²SCAN+U can choose the wrong magnetic order, or give one to a crystal that really has none.", "With a U, an order of the d orbitals can distort a crystal far more than it really does."], "caution": "Some of these results are doubtful; see the notes after them.", "values": {"sites": {"Sr1": {"Vzz_1e21_V_per_m2": -3.84, "asymmetry": 0.38, "isotope": "87Sr", "quadrupole_coupling_size_MHz": 28.3, "highest_NQR_line_MHz": 4.66}, "Sr2": {"Vzz_1e21_V_per_m2": 0.72, "asymmetry": 0.58, "isotope": "87Sr", "quadrupole_coupling_size_MHz": 5.31, "highest_NQR_line_MHz": 0.861}, "Sr3": {"Vzz_1e21_V_per_m2": -0.52, "asymmetry": 0.61, "isotope": "87Sr", "quadrupole_coupling_size_MHz": 3.82, "highest_NQR_line_MHz": 0.616}, "La": {"Vzz_1e21_V_per_m2": -11.7, "asymmetry": 0.14, "isotope": "139La", "quadrupole_coupling_size_MHz": 58.4, "highest_NQR_line_MHz": 12.5}, "Co1": {"Vzz_1e21_V_per_m2": 18.8, "asymmetry": 0.52, "Vzz_axis": "along b", "isotope": "59Co", "quadrupole_coupling_size_MHz": 191, "highest_NQR_line_MHz": 39.7}, "Co2": {"Vzz_1e21_V_per_m2": 12.0, "asymmetry": 0.49, "Vzz_axis": "at 55° to its shortest bond (to O)", "isotope": "59Co", "quadrupole_coupling_size_MHz": 122, "highest_NQR_line_MHz": 25.5}, "O1": {"Vzz_1e21_V_per_m2": 10.7, "asymmetry": 0.11, "isotope": "17O", "quadrupole_coupling_size_MHz": 6.61, "highest_NQR_line_MHz": 1.98}, "O2": {"Vzz_1e21_V_per_m2": 3.55, "asymmetry": 0.81, "isotope": "17O", "quadrupole_coupling_size_MHz": 2.2, "highest_NQR_line_MHz": 0.599}, "O3": {"Vzz_1e21_V_per_m2": 3.13, "asymmetry": 0.25, "isotope": "17O", "quadrupole_coupling_size_MHz": 1.94, "highest_NQR_line_MHz": 0.575}, "O4": {"Vzz_1e21_V_per_m2": 7.91, "asymmetry": 0.29, "isotope": "17O", "quadrupole_coupling_size_MHz": 4.9, "highest_NQR_line_MHz": 1.44}, "O5": {"Vzz_1e21_V_per_m2": 11.3, "asymmetry": 0.21, "isotope": "17O", "quadrupole_coupling_size_MHz": 6.97, "highest_NQR_line_MHz": 2.07}, "O6": {"Vzz_1e21_V_per_m2": 11.4, "asymmetry": 0.12, "isotope": "17O", "quadrupole_coupling_size_MHz": 7.05, "highest_NQR_line_MHz": 2.11}}}, "structure": {"cell": {"a": 12.52, "b": 5.41, "c": 5.368, "beta": 90.03}, "sites": [["Sr", "2a", 0, 0, 0], ["Sr", "2a", 0.2135, 0, 0.4996], ["Sr", "2a", 0.4974, 0, 0.4985], ["La", "2a", 0.7159, 0, 0.9978], ["Co", "2a", 0.3586, 0, 0.9995], ["Co", "2a", 0.8585, 0, 0.4996], ["O", "2a", 0.0116, 0, 0.4974], ["O", "2a", 0.1946, 0, 0.9984], ["O", "2a", 0.5277, 0, 0], ["O", "2a", 0.6997, 0, 0.5016], ["O", "4b", 0.3541, 0.256, 0.2484], ["O", "4b", 0.3556, 0.2558, 0.7499]], "relaxed_in": "r²SCAN+U (U = 2.3 eV on Co)", "starting_structure": "a calculated one from the Materials Project"}, "ground_state": {"method": "r²SCAN+U", "program": "dft", "energy_above_hull_meV_per_atom": 0, "magnetic_order": "antiferromagnetic", "kind_of_order_is_decided_in_this_method": false}, "notes_on_the_results": {"notes": ["By Löwdin's projections, Co1's d orbitals hold 6.92 electrons, and dxy + dx²−y² − (dxz + dyz)/2 − dz² is +0.66, with z along the axis of Vzz; Co2's d orbitals hold 7.08 electrons, and dxy + dx²−y² − (dxz + dyz)/2 − dz² is +0.40, with z along the axis of Vzz. These counts move charge from anions to cations, so they compare only between sites with like neighbours, and to about 0.03 electron. A positive imbalance makes Vzz more positive, but uneven p orbitals, which aren't counted, often outweigh it.", "Where the asymmetry is near 1, Vzz's sign and axis say little.", "The remaining notes are on the crystal's structure and ground state.", "The crystal's relaxation began in space group Amm2 with 14 atoms in the primitive cell, and didn't keep that symmetry.", "The electrons with a U may settle in several states, and this is the lowest that a search found in this cell."]}, "run_times": {"this_property": ["r²SCAN+U single point with electric field gradients (28 atoms, 100 k-points, spin-polarised): 80 s on 16 vCPUs (AMD EPYC).", "r²SCAN+U single point (28 atoms, 100 k-points, spin-polarised): 2.3 min on 16 vCPUs (AMD EPYC).", "Together these used 58 vCPU-minutes."]}}